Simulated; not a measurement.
{"formula": "CuMg2F6", "space_group": "P4_2/mnm", "property": "lattice thermal conductivity", "of": {"temperature_K": 600}, "method": {"name": "the phonons' Boltzmann equation by relaxation times, with three-phonon and isotope scattering but none by spins, and wave-like tunnelling between branches, on forces from r²SCAN", "program": "The DFT code and phono3py 4.13, with our own scripts for the force constants", "known_error": "In our tests near 300 K, some in PBEsol, crystals that were too anharmonic for this method or had imaginary modes came out at 0.3 to 4 times the measured value."}, "notes": ["The crystal is taken as perfectly ordered, and any mixing of its elements on one kind of site, as in a solid solution, would usually lower the conductivity, and greatly if their masses differ widely.", "An element's sites are numbered in the order in which the structure lists them.", "Wavevectors q are in the reciprocal axes of the conventional cell.", "The remaining notes are on the crystal's structure and ground state.", "r²SCAN can choose the wrong magnetic order, or give one to a crystal that really has none."], "caution": "Some of these results are doubtful; see the notes after them.", "values": {"conductivity_W_per_m_K": null}, "structure": {"cell": {"a": 4.581, "c": 9.387}, "sites": [["Cu", "2a", 0, 0, 0], ["Mg", "4e", 0, 0, 0.3317], ["F", "4f", 0.2982, 0.2982, 0], ["F", "8j", 0.2996, 0.2996, 0.3282]], "relaxed_in": "r²SCAN", "starting_structure": "a calculated one from the Alexandria database"}, "ground_state": {"method": "r²SCAN", "program": "dft", "energy_above_hull_meV_per_atom": 25, "magnetic_order": "antiferromagnetic"}, "notes_on_the_results": {"notes": ["The conductivity isn't settled, since the fitted force constants give imaginary phonons, among them a long sound wave of 13i cm⁻¹ at q = (1/9, 0, 0) (in the Brillouin zone of P4_2/mnm), moving the atoms mostly along c, with 55% of its kinetic energy on F (40% on F2 and 15% on F1), 23% on Cu and 22% on Mg, so the crystal may be unstable at 0 K in this method, though the error from the fit or the k-points can be as large in a soft mode.", "With the imaginary modes simply left out, phono3py gives 2.0 W/(m K) at 600 K, as a mean over directions, with principal values from 1.9 to 2.1. That is by relaxation times and tunnelling, and without four-phonon scattering. It may be far off, and counts as no value. In our test in DFT, five real crystals with modes of up to 110i cm⁻¹ came out at 0.3 to 1.9 times their measured conductivities.", "The forces are those of the antiferromagnetic state that was calculated, at 0 K. Its spins then have less symmetry than the crystal, so the fit averages the force constants over their domains, and misses the harmonic forces by 3.5%. Heat that the spins carry is left out, and so is their scattering of phonons. That scattering would lower the lattice's part, above all where the spins are disordered. In our test at 300 K, MnF₂, MnO and MnTe, and NiO and Fe₂O₃ with a U, came out at 0.7 to 1.4 times their measured conductivities, but Cr₂O₃ at 3.4 times.", "Its harmonic spectrum, by frozen waves, leaves it unsettled whether any mode is imaginary. The lowest came out at 13i cm⁻¹ at Z.", "The remaining notes are on the crystal's structure and ground state.", "Learned potentials relaxed some other structures of this formula and put them higher, and DFT didn't calculate them, so one may still be lower.", "Without a U, the gap in r²SCAN of a compound with moments on an open d shell can be several times too narrow."]}, "run_times": {"this_property": ["Drawing of randomly displaced supercells: 3 s on 4 vCPUs (AMD EPYC).", "r²SCAN single point, 38 runs (spin-polarised): from 33 s (144 atoms, 4 k-points) to 5.2 min (180 atoms, 2×2×2 k-mesh) on 16 vCPUs, summing to 63 min.", "PBEsol+U single point, 2 runs (36 atoms, 24 k-points, spin-polarised): 29 to 34 s each on 4 vCPUs (AMD EPYC).", "PBEsol+U single point (36 atoms, 108 k-points, spin-polarised): 30 s on 16 vCPUs (AMD EPYC).", "PBEsol+U search for the lowest filling of the orbitals (36 atoms, 8 k-points, spin-polarised, light settings): 2.0 min on 4 vCPUs (AMD EPYC).", "PBEsol+U relaxation (36 atoms, 24 k-points, spin-polarised, 5 steps): 16 s on 16 vCPUs (AMD EPYC).", "PBEsol+U single point with band energies, 2 runs (36 atoms, 108 k-points, spin-polarised): 41 s (bands at 29 k-points) and 51 s (bands at 53 k-points) on 16 vCPUs.", "PBEsol+U DFPT permittivity and Born charges with their ground state (36 atoms, 24 k-points, further k-points of its own for the field's response, spin-polarised): 52 s on 16 vCPUs (AMD EPYC).", "phono3py, harmonic phonons, after a fit of force constants to given forces (18 atoms, 405 q-points): 29 s on 16 vCPUs (AMD EPYC).", "phono3py, phonon Boltzmann transport by relaxation times with three-phonon scattering, after a fit of force constants to given forces (18 atoms, 405 q-points): 74 s on 16 vCPUs (Intel Xeon).", "Together these used 18 vCPU-hours."]}}